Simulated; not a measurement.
{"formula": "CsRbFeF6", "space_group": "I-4m2", "property": "refractive index and optical absorption", "method": {"name": "r²SCAN+U by independent particles, moved to HSE06's gap, without excitons, local fields, phonons or spin–orbit coupling", "program": "dft", "known_error": "We have no test on magnets, and in our tests on 54 other crystals with direct gaps over 1.2 eV, it missed the refractive index measured below the gap by 3% on average."}, "notes": ["HSE06 can hold up moments and open a false gap in a compound that is really a metal, as many with one d electron or a mixed valence are.", "The onsets share the error of HSE06's gap. In our tests on 44 magnetic insulators of 3d metals, HSE06 missed the measured gap, mostly an edge of absorption, by 0.7 eV on average, and was usually too wide.", "Coordinates of k are in the reciprocal axes of the conventional cell.", "The remaining notes are on the crystal's structure and ground state.", "In our tests on five chlorides and bromides, the gap in r²SCAN with a U was up to 1.5 eV too narrow. We have tested no fluoride, whose gap may be several eV too narrow.", "r²SCAN+U can choose the wrong magnetic order, or give one to a crystal that really has none.", "With a U, an order of the d orbitals can distort a crystal far more than it really does."], "caution": "Some of these results are doubtful; see the notes after them.", "structure": {"cell": {"a": 6.358, "c": 8.325}, "sites": [["Cs", "2a", 0, 0, 0], ["Rb", "2b", 0, 0, 0.5], ["Fe", "2c", 0, 0.5, 0.25], ["F", "4f", 0, 0.5, 0.0377], ["F", "8h", 0.2093, 0.7093, 0.25]], "relaxed_in": "r²SCAN+U (U = 2.5 eV on Fe)", "starting_structure": "a guess, made by putting other elements into another crystal's structure, and relaxing or resizing it with learned potentials"}, "values": {"refractive_index_at_long_wavelengths": 1.57, "electronic_permittivity": 2.45, "refractive_index_at_589_nm": 1.63, "refractive_index_at_589_nm_by_polarisation": {"across c": 1.61, "along c": 1.68}, "birefringence_at_long_wavelengths": 0.062, "birefringence_at_589_nm": 0.069, "abbe_number": null, "onset_of_direct_absorption_at_1_per_μm_eV": 2.26, "onset_above_band_gap_eV": 0.18, "onset_of_direct_absorption_at_10_per_μm_eV": 4.01, "direct_absorption_at_589_nm_per_μm": 0.12, "efficiency_of_an_ideal_solar_cell_0.5_μm_thick_by_direct_absorption_percent": 6.1}, "ground_state": {"method": "r²SCAN+U", "program": "dft", "energy_above_hull_meV_per_atom": 8, "magnetic_order": "ferromagnetic", "kind_of_order_is_decided_in_this_method": false}, "notes_on_the_results": {"notes": ["Every transition is moved up by 1.48 eV, which makes the least direct gap 2.07 eV, as in HSE06. That is also its band gap.", "The transition across r²SCAN+U's least direct gap, at the zone-boundary point k = (0, 0, 1), is forbidden or nearly so: its Kane energy 2|p|²/m is under 0.01 eV. No transition at that point up to 3.0 eV higher has a mean Kane energy of 1 eV.", "The polarisations' onsets lie close together: their spread, from where one reaches 1 per μm to where all do, is 0.05 eV.", "Up to 9 eV, the mean ε₂, smoothed by 0.1 eV, has 6 peaks, of which the lowest in energy and the most prominent are 0.28 at 2.4 eV, 0.97 at 4.7 eV, 3.9 at 6.1 eV and 1.5 at 7.2 eV.", "Light of 589 nm lies above the direct gap, so the index there is the real part of a complex one, which we haven't tested and which can change fast with the wavelength. The mean index doesn't rise from 656 nm to 486, where it is 1.60 and 1.56, so it has no Abbe number.", "Sunlight (AM1.5G) offers 13.0 mA/cm² above the band gap of 2.07 eV, of which a film 500 nm thick on a mirror, with no reflection at its front, absorbs 3.8. With only the radiative loss of a perfect absorber with that gap, a film's efficiency would be 6.1%. That is as uncertain as the absorption near the edge.", "The shift exceeds the gap that it corrects, so the strength of the absorption near the edge is uncertain. Where that absorption is strong, the index is uncertain too, even at long wavelengths. In a magnet one shift for all transitions is crude, and those within an ion's own shell, which colour many such crystals, are missing.", "The remaining notes are on the crystal's structure and ground state.", "The crystal's relaxation began in space group F-43m with 9 atoms in the primitive cell, and didn't keep that symmetry.", "The magnetic order is undecided, since the lowest states are too close to rank with confidence.", "The gap depends on the order: in r²SCAN+U and on the same k-points, another state, with opposed spins and no net moment, has a gap that is 0.17 eV wider."]}, "run_times": {"this_property": ["HSE06 single point with band energies (9 atoms, 75 k-points, bands at 4 k-points, spin-polarised): 93 s on 16 vCPUs (Intel Xeon).", "r²SCAN+U single point with independent-particle optics (9 atoms, 6×6×6 k-mesh, 79 bands, k·p interpolation between the k-points, spin-polarised): 77 s on 4 vCPUs (Intel Xeon).", "r²SCAN+U single point with independent-particle optics (9 atoms, 6×6×6 k-mesh, 1 k-point for the optics, 18 empty bands, spin-polarised): 56 s on 4 vCPUs (Intel Xeon).", "Together these used 34 vCPU-minutes."]}}